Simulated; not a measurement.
{"formula": "HfAgAuZn", "space_group": "F-43m", "property": "optical response and colour of a metal", "method": {"name": "r²SCAN", "program": "dft", "known_error": "In our tests on 21 metals, its reflectance near 633 nm missed the measured one by 4 percentage points in the median, but by 19 to 28 in copper, TiN and AuAl₂, and in an earlier test by 38 in VN."}, "notes": ["The spectrum is that of independent particles, without local fields or spin–orbit coupling. The free electrons' damping isn't calculated, but taken as 0.1 eV. The transitions between bands are smeared by 0.1 eV, and their lifetimes, which would smooth peaks and dips, are left out.", "A reflectance is a flat surface's at normal incidence, and the colour is that of its mirror reflection in daylight. They and ε are means over polarisations. The film is free-standing and has that mean ε, and the sunlight is AM1.5G. The sphere is far smaller than the wavelength, and a value for a range is a mean over photon energy.", "r²SCAN puts the filled d bands of Ag and Au too high, so any transitions from them begin too low, in a true metal by some tenths of an eV.", "The lowest plasmon is taken as the first energy at which ε₁ rises through zero with an ε₂ under 2, or under 5 if that zero is sharp. The strongest peak of energy loss can lie far higher. Over 8 eV ε₁ often grazes zero, so the plasmon can be many eV wide, and another zero could have counted. Its energy hasn't been tested against measurement."], "values": {"unscreened_plasma_energy_of_free_electrons_eV": 4.54, "lowest_plasmon_eV": 12.8, "interband_onset_eV": null, "reflectance_percent": {"450 nm": 41, "550 nm": 42, "633 nm": 53, "650 nm": 56}, "permittivity_at_633_nm": {"ε1": -4.1, "ε2": 12}, "interband_ε2": {"0.5 eV": 5.1, "0.75 eV": 34, "1 eV": 40, "1.25 eV": 35, "1.5 eV": 31, "2 eV": 11, "3 eV": 11, "5 eV": 11}, "plasmonic_quality_−ε1/ε2_at_633_nm": 0.35, "colour_CIELAB": {"L*": 72, "a*": 7, "b*": 4, "C*": 8}, "sunlight_absorbed_by_an_opaque_piece_percent": 44, "daylight_through_a_10_nm_film_percent": 38, "absorption_of_a_small_sphere_in_water_um2_per_um3": {"400 to 700 nm": 19, "700 to 1350 nm": 4.6}, "mean_interband_ε2_from_800_to_2500_nm": 32}, "structure": {"cell": {"a": 6.508}, "sites": [["Hf", "4a", 0, 0, 0], ["Ag", "4b", 0.5, 0.5, 0.5], ["Au", "4c", 0.25, 0.25, 0.25], ["Zn", "4d", 0.75, 0.75, 0.75]], "relaxed_in": "r²SCAN", "starting_structure": "a calculated one from the Open Quantum Materials Database"}, "ground_state": {"method": "r²SCAN", "program": "dft", "energy_above_hull_meV_per_atom": 114, "magnetic_order": "none"}, "notes_on_the_results": {"notes": ["The mean ε₁ first rises through zero at 0.61 eV, but with an ε₂ of 25 that is too damped to count as a plasmon. The lowest zero that is sharp, or has little loss, is the plasmon at 12.80 eV.", "Up to 8 eV, the mean ε₂ of the transitions between bands has local peaks of 41 at 1.0 eV and 14 at 4.1 eV. It is already over 1 at 0.3 eV, the lowest energy that is looked at, so no onset is given. A clear window, in which it stays under 1 just above the plasmon, is looked for only where the plasmon lies under 5 eV.", "Between 0.5 and 5 eV, a small sphere of it in water absorbs with its most prominent peak at 3.40 eV, where its cross-section for each volume is 33 μm² per μm³ and ε is 1.1 + 8.4i. By 5 eV that cross-section has risen further, to 40. The sphere's plasmon needs ε₁ near −3.5 and a small ε₂."]}, "run_times": {"this_property": ["r²SCAN single point with independent-particle optics (4 atoms, 1,024 k-points, 66 bands, k·p interpolation between the k-points): 36 s on 4 vCPUs (Intel Xeon)."]}}